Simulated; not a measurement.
{"formula": "Ga2S3", "space_group": "I4_1md", "property": "band gap under pressure", "method": {"name": "r²SCAN+rVV10, from cells of slightly less and more volume with the shape and atoms relaxed, at 0 K", "program": "dft", "known_error": "In our tests of r²SCAN on nine mostly stiff crystals without moments, the gap's dE/d ln V was on average 1.0 eV from the measured one and its dE/dP 7 meV per GPa, though a soft crystal's error per GPa can be many times that."}, "notes": ["The remaining notes are on the crystal's structure and ground state.", "The gap in r²SCAN+rVV10 is typically 20 to 30% too narrow, by our tests."], "caution": "Some of these results are doubtful; see the notes after them.", "values": {"gap_slope_with_pressure_meV_per_GPa": null, "gap_slope_with_log_volume_eV": null, "least_direct_gap_slope_with_log_volume_eV": null, "hydrostatic_bulk_modulus_GPa": 34.1}, "measured": ["Measured on Ga2S3 (Cc): bulk modulus 47 GPa (powder, high-pressure X-ray diffraction)."], "structure": {"cell": {"a": 6.737, "c": 10.522}, "sites": [["Ga", "8b", 0, 0.2333, 0], ["S", "4a", 0, 0, 0.6258], ["S", "8b", 0, 0.2493, 0.2165]], "relaxed_in": "r²SCAN+rVV10", "starting_structure": "a calculated one from the Alexandria database"}, "ground_state": {"method": "r²SCAN+rVV10", "program": "dft", "energy_above_hull_meV_per_atom": 31, "band_gap_eV": 3.1, "magnetic_order": "none"}, "notes_on_the_results": {"notes": ["With 2% less and more volume (steps of 0.02 in ln V), and the shape and atoms relaxed, the pressure changes by +0.70 and −0.66 GPa, which is a bulk modulus of 34.1 GPa. Each 1% of volume changes a by 0.28% and c by 0.45%.", "The r²SCAN+rVV10 gap changes by −7 meV when squeezed and by −44 meV when stretched. Those make no single slope. The squeezed side alone gives a dE/d ln V of 0.34 eV and the stretched side −2.22, and neither counts as a result.", "The least direct gap changes by +25 meV when squeezed and by −44 meV when stretched. Those make no single slope. The squeezed side alone gives a dE/d ln V of −1.23 eV and the stretched side −2.22, and neither counts as a result.", "The remaining notes are on the crystal's structure and ground state.", "The crystal lies 31 meV per atom above another structure of this formula, a measured one (COD 8101056) in space group Cc."]}, "run_times": {"this_property": ["r²SCAN+rVV10 relaxation in a fixed cell, 5 runs (10 atoms, 200 k-points): from 7 s (1 step) to 16 s (5 steps) on 16 vCPUs (AMD EPYC), summing to 57 s.", "r²SCAN+rVV10 single point with band energies, 3 runs (10 atoms, 75 k-points, bands at 32 k-points): 12 to 14 s each on 4 vCPUs (AMD EPYC), summing to 39 s.", "Together these used 18 vCPU-minutes."]}}